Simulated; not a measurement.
{"formula": "Cd4Te2SeS", "space_group": "I-42m", "property": "point defect", "of": {"defect": "interstitial H"}, "method": {"name": "r²SCAN+rVV10 supercell at one k-point, searched from several starting structures in PBEsol, corrected for its size, and set against HSE06's band edges", "program": "VASP 6.6.1, with our DFT code for the band edges and the permittivity, and pydefect 0.10.1 for the correction", "known_error": "Hydrogen's levels were 0.07 eV from measured ones on average in eight semiconductors; formation energies were 0.5 eV off for Schottky and Frenkel pairs, nearly all in halides, and a like calculation of neutral oxygen vacancies was 0.8 eV off."}, "notes": ["Charges from +1 to −1 were calculated, in a supercell of 48 atoms whose images lie 11.7 Å apart. There, at one mean-value k-point, away from Γ, VASP relaxed twelve defect structures with PBEsol, and then, with r²SCAN+rVV10, the best at each charge that the defect held. A relaxation stops, often at its first step in the second functional, once it is predicted to gain under 4 meV more in the first or 8 meV in the second, and that gain is counted. One that runs out of steps may have up to 50 meV left. The size correction (after Kumagai and Oba) uses a static permittivity of 10.2 to 10.3 by axis.", "H₂ is taken as no richer than at 1000 K and 1 bar, and all else is at 0 K. Steam and hydrogen's other gaseous compounds are counted only as solids at 0 K, so in a crystal that hydrogen reduces easily the true formation energy is higher.", "The remaining notes are on the crystal's structure and ground state.", "Without spin–orbit coupling, a narrow gap in r²SCAN+rVV10 of a compound of Sb, Te, Hg or Tl can be too wide as well as too narrow.", "With spin–orbit coupling a gap in r²SCAN+rVV10 is usually too narrow, so it needn't be nearer the real one than the gap without."], "caution": "Some of these results are doubtful; see the notes after them.", "structure": {"cell": {"a": 6.262, "c": 12.422}, "sites": [["Cd", "8i", 0.2426, 0.2426, 0.3871], ["Te", "4d", 0, 0.5, 0.25], ["Se", "2a", 0, 0, 0], ["S", "2b", 0, 0, 0.5]], "relaxed_in": "r²SCAN+rVV10", "starting_structure": "a calculated one from the Alexandria database"}, "values": {"host_band_gap_eV": 1.38, "stable_charges": [1, -1], "further_charges_may_be_stable": true, "transition_levels": [{"charges": "+1/-1", "above_valence_band_eV": 1.3, "below_conduction_band_eV": 0.08}], "formation_energy_with_fermi_level_at_valence_band_top_eV": {"+1": 0.51, "-1": 3.11}, "formation_energy_with_fermi_level_in_mid_gap_eV": 1.2, "growth_for_these_energies": {"favours_the_defect": "most", "chemical_potentials_from_elements_at_0_K_eV": {"H": -0.71}, "in_equilibrium_with": ["H₂ gas at 1000 K and 1 bar"]}}, "ground_state": {"method": "r²SCAN+rVV10", "program": "our DFT code", "energy_above_hull_meV_per_atom": 26, "magnetic_order": "none"}, "notes_on_the_results": {"notes": ["Aligned by the mean electrostatic potential, HSE06's valence-band top lies 0.25 eV below r²SCAN+rVV10's, and its conduction-band bottom 0.22 eV above r²SCAN+rVV10's, whose gap is 0.91 eV with the supercell's settings. These values leave out spin–orbit coupling, which narrows the ground state's gap by 0.21 eV. Unless it is said below, a deep level stays put while those edges move, so its depth changes by that edge's shift.", "The level (+1/−1) takes more than one electron at once, but there the charge 0 lies 0.06 eV higher by a hydrogen-like estimate, so near that a negative U isn't shown.", "At a charge of +1, it has 1 S at 1.35 Å, and one Cd atom has moved 1.0 Å away from it. At a charge of −1, it has 3 Cd at 2.01 to 2.33 Å.", "The level (+1/−1) lies so near the conduction-band bottom that the charge −1 may not be stable. Only its likeliest places were calculated, so a lower one may have been missed. Only the nearest neighbours are listed, so longer bonds may be left out."]}, "run_times": {"this_property": ["Our DFT code, r²SCAN single point, 2 runs (8 atoms): 8 s (36 k-points) and 11 s (147 k-points) on 4 vCPUs (Intel Xeon).", "Our DFT code, r²SCAN single point with band energies, 3 runs (8 atoms): from 9 s (5×5×5 k-mesh, bands at 3 k-points) to 32 s (5×5×5 k-mesh, bands at 61 k-points) on 4 vCPUs (Intel Xeon), summing to 52 s.", "Our DFT code, HSE06 single point with band energies (8 atoms, 75 k-points, bands at 1 k-point): 85 s on 16 vCPUs (Intel Xeon).", "Our DFT code, r²SCAN DFPT Γ-point phonons, permittivity and Born charges with their ground state (8 atoms, 5×5×5 k-mesh, 9×9×9 k-mesh for the density and further k-points of its own for the field's response): 3.0 min on 4 vCPUs (Intel Xeon 6975P-C).", "pydefect, finite-size charge corrections, 12 runs: 2 to 3 s each on 4 vCPUs (Intel Xeon), summing to 33 s.", "Its runs, timed or not, include those on the perfect crystal, and any on an element, but not those behind its hull of competing phases."]}}